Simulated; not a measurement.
{"formula": "MnPt2Sn4", "space_group": "R-3m", "property": "relaxed structure and formation energy", "method": {"name": "r²SCAN", "program": "our DFT code", "known_error": "On magnetic metals in our tests, it missed measured formation enthalpies by 0.08 eV per atom and volumes by 2% on average. Its competing phases and elements may have used any of our builds. Put on one zero, their energies agreed within 0.13 meV per atom in nine of ten, but about one magnetic run in fifty ended in another state."}, "notes": ["A learned potential took the relaxation's first steps, and DFT finished it. No distortion of lower symmetry was looked for, except any that an order of spins or orbitals brings, so the crystal may be unstable against one.", "The values with spin–orbit coupling rest on a further run, with no atom moved and the spins started along c. All the others leave it out. In our tests on six compounds, our DFT code and VASP differed by 0.01 eV per atom on average in the coupling's effect on the formation energy.", "The hull is built from a list of measured and predicted phases of these elements, in the same method. Most of those were relaxed by a learned potential and then loosely by DFT, which in a few left the potential's cell as it was.", "In our tests the cohesive energies of 22 transition metals missed by 0.4 eV per atom on average, and a compound carries its elements' errors in proportion.", "The states at the Fermi level are averaged over about 0.1 eV.", "A label such as Sn1 counts that element's sites, in the structure's order.", "The formation energy is relative to antiferromagnetic δ-Mn (lower in r²SCAN than its usual form), fcc Pt and grey Sn.", "Our list of phases has no other structure of this formula, so none was compared.", "r²SCAN puts grey tin, the reference for Sn, about 0.1 eV per atom too far below white tin, the metal (against the real difference in Mehl et al., arXiv:2010.07168). So a metal's formation energy can be about 0.1 eV too high for each Sn atom, as our fit to measured intermetallics also finds, with a wide scatter. That changes its energy above the hull only where elemental Sn is a competing phase.", "r²SCAN can give a metal moments that are too large, or that the real one lacks, and can choose the wrong order."], "structure": {"cell": {"a": 4.37, "c": 27.448}, "sites": [["Mn", "3a", 0, 0, 0], ["Pt", "6c", 0, 0, 0.0965], ["Sn", "6c", 0, 0, 0.2011], ["Sn", "6c", 0, 0, 0.3851]], "relaxed_in": "r²SCAN", "before_relaxation": {"source": "a calculated one from the Alexandria database", "space_group": "R-3m", "cell": {"a": 4.37, "c": 27.707}, "sites": [["Mn", "3a", 0, 0, 0], ["Pt", "6c", 0, 0, 0.0951], ["Sn", "6c", 0, 0, 0.201], ["Sn", "6c", 0, 0, 0.3812]]}}, "values": {"formation_energy_eV_per_atom": -0.422, "energy_above_hull_meV_per_atom": 3, "cohesive_energy_eV_per_atom": 4.37, "band_gap_eV": 0.0, "states_at_fermi_level_per_eV_per_atom": 0.23, "unenhanced_sommerfeld_coefficient_mJ_per_K2_per_mol_of_atoms": 0.55, "density_g_per_cm3": 10.09, "volume_Å3_per_atom": 21.62, "magnetic_order": "antiferromagnetic", "kind_of_order_is_decided_in_this_method": true, "net_moment_μB_per_formula_unit": 0.0, "formation_energy_with_spin_orbit_eV_per_atom": -0.406, "band_gap_with_spin_orbit_eV": 0.0, "states_at_fermi_level_with_spin_orbit_per_eV_per_atom": 0.24, "dimensions_of_bonding": 3, "is_polar": false, "nearest_neighbours_Å": {"Mn–Pt": 2.65, "Pt–Sn": 2.71}, "neighbours": {"Mn": "2 Pt at 2.65 Å and 6 Sn at 2.90 Å", "Pt": "1 Mn at 2.65 Å and 7 Sn (3 at 2.71, 3 at 2.81 and 1 at 2.87 Å)", "Sn1": "4 Pt (3 at 2.71 and 1 at 2.87 Å) and 6 Sn (3 at 3.15 and 3 at 3.35 Å)", "Sn2": "3 Pt at 2.81 Å, 3 Mn at 2.90 Å and 3 Sn at 3.35 Å"}, "lowest_mixture_of_other_formulas": [{"formula": "PtSn2", "space_group": "Fm-3m", "share_of_atoms": 0.429, "formation_energy_eV_per_atom": -0.438, "structure_is_from": "the Materials Project"}, {"formula": "MnPtSn", "space_group": "F-43m", "share_of_atoms": 0.429, "formation_energy_eV_per_atom": -0.552, "structure_is_from": "the Materials Project"}, {"formula": "Sn", "share_of_atoms": 0.143}], "energy_above_that_mixture_meV_per_atom": 3}, "run_times": {"relaxation_and_ground_state": ["The learned potential PET-OMat, first guess at the structure, which DFT may not use (7 atoms): 12 s on 4 vCPUs (Intel Xeon).", "Our DFT code, r²SCAN single point, 2 runs (7 atoms, spin-polarised): 10 s (64 k-points) and 12 s (392 k-points, light settings) on 4 vCPUs (AMD EPYC).", "Our DFT code, r²SCAN single point, 5 runs (spin-polarised): from 11 s (14 atoms, 196 k-points, light settings) to 22 s (14 atoms, 361 k-points) on 16 vCPUs (AMD EPYC), summing to 79 s.", "Our DFT code, r²SCAN relaxation, 2 runs (spin-polarised): 13 s (7 atoms, 338 k-points, 5 steps) and 15 s (14 atoms, 169 k-points, 4 steps) on 16 vCPUs (AMD EPYC).", "Our DFT code, r²SCAN single point with band energies (14 atoms, 361 k-points, bands at 88 k-points, spin-polarised): 34 s on 16 vCPUs (AMD EPYC).", "Our DFT code, r²SCAN single point with density of states (14 atoms, 100 k-points, 800-point k-mesh for the density of states, spin-polarised): 19 s on 16 vCPUs (AMD EPYC).", "Our DFT code, r²SCAN+SOC single point with density of states (14 atoms, 100 k-points, 800-point k-mesh for the density of states): 50 s on 16 vCPUs (AMD EPYC).", "Together these used 58 vCPU-minutes."]}}